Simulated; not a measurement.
{"formula": "Be2SiO4", "space_group": "R-3", "property": "a structure, formation energy and energy above competing phases from up to four learned potentials", "method": {"name": "a look by learned potentials, starting from the crystal as relaxed in r²SCAN", "program": "UPET 0.3.1; MACE 0.3.16; ASE 3.30", "run_in": "the learned potential PET-MAD", "as_run": ["Learned potentials relaxed the crystal again, with its symmetry kept, so the structure and all values here come from their relaxations and not from DFT's. They give no moments and no gap. This is PET-MAD's structure."], "in_general": "Up to four learned potentials, and not DFT, relax the crystal, its elements and its likeliest competing phases: PET-MAD 1.6 and PET-OMATPES, which learned r²SCAN, and PET-OMat and MACE-MPA-0, which learned PBE. The first that suits it gives the values. None has dispersion or tells magnetic orders apart. For nine in ten dense, nonmagnetic crystals, volume was within 1% of r²SCAN's, and energy above competing phases within 25 meV per atom. ASE relaxes each structure, and our own scripts compare their energies. A gas is taken as a solid, with a fixed correction to r²SCAN's gas in the potentials that learned that functional."}, "notes": ["potential | learned from | space group | volume (Å³ per atom) | formation energy (eV per atom) | height above the lowest mixture (meV per atom)", "Fixed settings of the potentials' relaxations of a crystal and its competing phases, unless a run says otherwise: BFGS moves the atoms and the cell together, in steps of up to 0.15 Å, until the forces are under 0.003 eV/Å or ten energies in a row lie within 0.04 meV per atom. It stops after 300 steps, or fewer in a cell of over 20 atoms, and has then settled only if its energy moved by under 2 meV per atom in the last fifth of those steps."], "values": {"volume_in_a_learned_potential_at_its_own_relaxed_structure_in_Å³_per_atom": 8.8, "formation_energy_in_a_learned_potential_at_its_own_relaxed_structures_in_eV_per_atom": -3.019, "energy_above_competing_phases_in_a_learned_potential_at_its_own_relaxed_structures_in_meV_per_atom": -22}, "structure": {"cell": {"a": 12.465, "c": 8.241}, "sites": [["Be", "18f", 0.0156, 0.21, 0.4156], ["Be", "18f", 0.0174, 0.2117, 0.0844], ["Si", "18f", 0.0159, 0.2115, 0.7499], ["O", "18f", 0, 0.6671, 0.5834], ["O", "18f", 0.0868, 0.2089, 0.5847], ["O", "18f", 0.0881, 0.2095, 0.2498], ["O", "18f", 0.0877, 0.2098, 0.9152]], "relaxed_in": "r²SCAN", "starting_structure": "a measured one from the Crystallography Open Database"}, "notes_on_the_results": {"notes": ["Learned potentials relaxed the crystal again, with its symmetry kept, so the structure and all values here come from their relaxations and not from DFT's. They give no moments and no gap. This is PET-MAD's structure.", "Relaxed Be₂SiO₄: space group R-3, 42 atoms in the primitive cell, 8.80 Å³ per atom, 2.97 g/cm³", "{\"group\": \"R-3\", \"cell\": {\"a\": 12.466, \"c\": 8.235}, \"sites\": [[\"Be\", \"18f\", 0.0153, 0.2098, 0.4157], [\"Be\", \"18f\", 0.017, 0.2115, 0.0844], [\"Si\", \"18f\", 0.0159, 0.2114, 0.7499], [\"O\", \"18f\", 0, 0.667, 0.5834], [\"O\", \"18f\", 0.0866, 0.2087, 0.5846], [\"O\", \"18f\", 0.0878, 0.2091, 0.2498], [\"O\", \"18f\", 0.0876, 0.2098, 0.9153]]}", "Neighbours: Be1 and Be2 have 4 O at 1.63 to 1.65 Å [BeO₄ tetrahedron, angles 108 to 114°]. Si has 4 O (3 at 1.63 and 1 at 1.64 Å) [SiO₄ tetrahedron]. O1, O2, O3 and O4 have 1 Si at 1.63 to 1.64 Å and 2 Be at 1.63 to 1.65 Å. The shortest Be–Be distance is 2.73 Å, Be–Si 2.75 Å and Si–Si 3.72 Å.", "PET-MAD | r²SCAN | R-3 | 8.80 | −3.019 | −22", "PET-OMATPES | r²SCAN | R-3 | 8.82 | −3.013 | −15", "PET-OMat | PBE | R-3 | 9.06 | −2.780 | −8", "MACE-MPA-0 | PBE | R-3 | 9.11 | −2.731 | −3", "Each potential's energies are on its own scale. It relaxed the elements too, and the listed phases that were likeliest to compete: 12 compounds of other formulas. In PET-MAD the energy above these competing phases is −22 meV per atom, which is the height above the mixture.", "In PET-MAD and PET-OMATPES, the lowest mixture is 57% BeO (from the Materials Project, space group P6_3mc) and 43% SiO₂ (from the Materials Project, space group P3_221), by atoms. In PET-OMat, it is 57% BeO (from the Materials Project, space group P6_3mc) and 43% SiO₂ (from the Materials Project, space group I-42d), by atoms. In MACE-MPA-0, it is 57% BeO (from the Materials Project, space group F-43m) and 43% SiO₂ (from the Materials Project, space group I-42d), by atoms.", "Relaxing the crystal took 10 steps in PET-MAD, 11 steps in PET-OMATPES (from PET-MAD's result), 14 steps in PET-OMat and 12 steps in MACE-MPA-0."]}, "run_times": {"this_calculation": ["The learned potentials MACE-MPA-0, PET-MAD, PET-OMat and PET-OMATPES, relaxation in each, 18 runs: from 21 s (2 atoms) to 2.1 min (84 atoms) on 4 vCPUs, summing to 14 min."]}}